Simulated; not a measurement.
{"formula": "ZnSbF5", "space_group": "C2/c", "property": "electric field gradients and quadrupole couplings", "method": {"name": "r²SCAN", "program": "dft", "known_error": "In our tests on 74 crystals, 83 quadrupole couplings of various elements lay typically 10% from the measured ones, and within 25% four times in five, though small ones can be far off."}, "notes": ["The gradients are for atoms at rest. Vzz is the tensor's principal value of largest size. A coupling is the size of eQVzz/h, for the isotope's tabulated quadrupole moment Q (Stone, IAEA, INDC(NDS)-0833, 2021). A site's number counts its element's sites in the structure's order.", "Spin–orbit coupling is left out, which can move the gradients at and beside Sb. In our tests it moved some heavy elements' by next to nothing, and Bi's in Bi₂Se₃ by over half.", "The remaining notes are on the crystal's structure and ground state.", "The gap of a halide in r²SCAN is typically 25 to 35% too narrow, by our tests."], "caution": "The crystal's structure or ground state is in some doubt; see the notes after the results.", "values": {"sites": {"Zn": {"Vzz_1e21_V_per_m2": 8.03, "asymmetry": 0.43, "isotope": "67Zn", "quadrupole_coupling_size_MHz": 23.7, "highest_NQR_line_MHz": 6.87}, "Sb": {"Vzz_1e21_V_per_m2": -25.1, "asymmetry": 0.54, "Vzz_axis": "along b", "isotope": "121Sb", "quadrupole_coupling_size_MHz": 330, "highest_NQR_line_MHz": 94.1}, "F1": {"Vzz_1e21_V_per_m2": 12.3, "asymmetry": 0.23}, "F2": {"Vzz_1e21_V_per_m2": 12.4, "asymmetry": 0.37}, "F3": {"Vzz_1e21_V_per_m2": 11.8, "asymmetry": 0.14}}}, "structure": {"cell": {"a": 8.247, "b": 6.887, "c": 7.644, "beta": 109.52}, "sites": [["Zn", "4a", 0, 0, 0], ["Sb", "4e", 0, 0.4947, 0.25], ["F", "4e", 0, 0.0602, 0.25], ["F", "8f", 0.051, 0.3044, 0.5881], ["F", "8f", 0.2511, 0.0619, 0.0832]], "relaxed_in": "r²SCAN", "starting_structure": "a calculated one from the Alexandria database"}, "ground_state": {"method": "r²SCAN", "program": "dft", "energy_above_hull_meV_per_atom": 64, "magnetic_order": "none"}, "notes_on_the_results": {"notes": ["By Löwdin's projections, Sb's p orbital along the axis of Vzz holds 0.62 electrons, and the two across it 0.41 each on average. These counts move charge from anions to cations, so they compare only between sites with like neighbours, and to about 0.03 electron. In our tests such counts followed large changes of a gradient, but not always those of about 10%.", "The remaining notes are on the crystal's structure and ground state.", "Another structure of this formula, one from the Materials Project in space group P2_1/c, lies 28 meV per atom below the crystal."]}, "run_times": {"this_property": ["r²SCAN single point with electric field gradients (14 atoms, 192 k-points): 14 s on 4 vCPUs (AMD EPYC).", "r²SCAN single point (14 atoms, 192 k-points): 18 s on 4 vCPUs (AMD EPYC).", "Together these used 2.1 vCPU-minutes."]}}